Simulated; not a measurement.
{"formula": "TaSi2", "space_group": "P6_422", "property": "relaxed structure and ground state", "method": {"name": "AM05", "program": "VASP 6.6.1", "in_general": "The crystal is relaxed with density functional theory in VASP, a plane-wave PAW code, using AM05, a GGA functional, with spin. DFT starts from a learned potential's guess (PET-MAD or PET-OMat) where that lies near the starting structure, and from the starting structure too where the guess goes far. A few collinear magnetic orders are tried wherever a moment survives, and the relaxation keeps the starting symmetry unless such an order lowers it. All this is at 0 K, for perfectly ordered crystals, without zero-point energy, spin–orbit coupling, a Hubbard U or long-range dispersion forces. VASP gives the energies, forces and stresses, and our own optimiser moves the atoms and the cell, with the stress corrected for the finite cutoff."}, "values": {"volume_Å3_per_atom": 14.2, "density_g_per_cm3": 9.24, "formation_energy_eV_per_atom": -0.632, "band_gap_eV": 0.0, "magnetic_order": "none"}, "structure": {"cell": {"a": 4.746, "c": 6.551}, "sites": [["Ta", "3c", 0.5, 0, 0], ["Si", "6i", 0.1592, 0.3184, 0]], "relaxed_in": "AM05", "starting_structure": "a measured one from the Crystallography Open Database", "before_relaxation": {"space_group": "P6_422", "cell": {"a": 4.784, "c": 6.57}, "sites": [["Ta", "3c", 0.5, 0, 0], ["Si", "6i", 0.159, 0.318, 0]]}}, "measured": ["Measured at an unlisted temperature: a = 4.784 Å and c = 6.570 Å (Materials Research Society Symposia Proceedings 646 N4.3.1, 2001; COD 1532207). The relaxed volume is 1.9% smaller. In the measured cell, the relaxed fractional coordinates put every atom within 0.01 Å of its measured place."], "notes_on_the_results": {"notes": ["Relaxed TaSi₂: space group P6_422, 9 atoms in the primitive cell, 14.20 Å³ per atom, 9.24 g/cm³", "Neighbours: Ta has 10 Si (4 at 2.59, 4 at 2.71 and 2 at 2.80 Å) and 4 Ta at 3.22 Å. Si has 5 Si (2 at 2.55, 1 at 2.62 and 2 at 2.80 Å) and 5 Ta (2 at 2.59, 2 at 2.71 and 1 at 2.80 Å).", "Formation energy: −0.632 eV per atom, from bcc Ta (space group Im-3m) and Si (space group Fd-3m).", "Magnetism: no moments. No lower state came from starting with parallel spins.", "Band gap (AM05): none, so it is a metal. The density of states at the Fermi level, averaged over about 0.1 eV, is 0.36 per eV per atom."]}, "run_times": {"this_calculation": ["VASP, AM05 single point, 4 runs (9 atoms): from 20 s (245 k-points, light settings) to 26 s (486 k-points) on 16 vCPUs (AMD EPYC), summing to 90 s.", "The learned potential PET-OMat, finite-difference Hessian to precondition DFT's relaxation, 2 runs (9 atoms): 12 to 13 s each on 4 vCPUs (AMD EPYC).", "VASP, AM05 relaxation, 2 runs (9 atoms): 65 s (245 k-points, 4 steps) and 91 s (486 k-points, 3 steps) on 16 vCPUs (AMD EPYC).", "VASP, AM05 single point with band energies (9 atoms, 486 k-points, bands at 100 k-points): 45 s on 16 vCPUs (AMD EPYC).", "Together these used 79 vCPU-minutes."]}}